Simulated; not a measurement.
{"formula": "Ba2CuTeO6", "space_group": "C2/m", "property": "relaxed structure and ground state", "method": {"name": "LDA", "program": "dft", "in_general": "The crystal is relaxed with density functional theory in a plane-wave PAW code, using LDA, the local density approximation, with spin. DFT starts from a learned potential's guess (PET-MAD or PET-OMat) where that lies near the starting structure, and from the starting structure too where the guess goes far. A few collinear magnetic orders are tried wherever a moment survives, and the relaxation keeps the starting symmetry unless such an order lowers it. All this is at 0 K, for perfectly ordered crystals, without zero-point energy, spin–orbit coupling, a Hubbard U or long-range dispersion forces.", "caveats": ["Its PAW files were made for PBE, and in tests two programs' LDA formation energies typically differed by 0.01 eV per atom, and by 0.02 in oxides."]}, "caution": "Some of these results are doubtful; see the notes after them.", "structure": {"cell": {"a": 10.05, "b": 5.623, "c": 10.046, "beta": 108.14}, "sites": [["Ba", "4i", 0.1303, 0, 0.3719], ["Ba", "4i", 0.2775, 0, 0.8486], ["Cu", "4i", 0.4103, 0, 0.2151], ["Te", "2a", 0, 0, 0], ["Te", "2d", 0, 0.5, 0.5], ["O", "4i", 0.1975, 0, 0.0992], ["O", "4i", 0.3599, 0, 0.5922], ["O", "8j", 0.0231, 0.2425, 0.8713], ["O", "8j", 0.1053, 0.2685, 0.6353]], "relaxed_in": "LDA", "starting_structure": "a calculated one from the Open Quantum Materials Database", "before_relaxation": {"space_group": "C2/m", "cell": {"a": 10.242, "b": 5.714, "c": 10.159, "beta": 108.12}, "sites": [["Ba", "4i", 0.1287, 0, 0.3735], ["Ba", "4i", 0.2848, 0, 0.8555], ["Cu", "4i", 0.4066, 0, 0.2169], ["Te", "2a", 0, 0, 0], ["Te", "2d", 0, 0.5, 0.5], ["O", "4i", 0.1859, 0, 0.1251], ["O", "4i", 0.3626, 0, 0.5949], ["O", "8j", 0.0502, 0.2431, 0.8876], ["O", "8j", 0.1046, 0.2678, 0.6326]]}}, "values": {"volume_Å3_per_atom": 13.49, "density_g_per_cm3": 6.92, "formation_energy_eV_per_atom": -2.094, "band_gap_eV": 0.34, "least_direct_gap_eV": 0.37, "magnetic_order": "antiferromagnetic", "net_spin_moment_μB_per_formula_unit": 0.0, "largest_atomic_spin_moment_μB": 0.49}, "notes_on_the_results": {"notes": ["Relaxed Ba₂CuTeO₆: space group C2/m, 20 atoms in the primitive cell, 13.49 Å³ per atom, 6.92 g/cm³", "Neighbours: Ba1 has 12 O at 2.65 to 3.12 Å [BaO₁₂ anticuboctahedron]. Ba2 has 12 O at 2.75 to 3.24 Å [BaO₁₂ cuboctahedron]. Cu has 6 O (5 at 1.91 to 2.09 and 1 at 2.51 Å) [CuO₆ octahedron, uneven bonds, angles 72 to 101°]. Te1 and Te2 have 6 O at 1.91 to 1.94 Å [TeO₆ octahedron, angles 84 to 96°]. O1, O3 and O4 have 1 Te at 1.92 to 1.94 Å, 1 Cu at 1.91 to 2.09 Å (Te–O–Cu 86 to 178°) and 4 Ba at 2.75 to 3.24 Å. O2 has 1 Te at 1.91 Å, 1 Cu at 2.51 Å and 4 Ba (1 at 2.65, 2 at 2.83 and 1 at 2.94 Å). The shortest Cu–Te distance is 2.72 Å, Ba–Cu 3.34 Å, Ba–Te 3.51 Å and Ba–Ba 3.87 Å.", "DFT ends in this structure both from the starting structure and from a learned potential's guess.", "Formation energy: −2.094 eV per atom, from bcc Ba (space group Im-3m), fcc Cu (space group Fm-3m), trigonal Te (space group P3_121) and O₂ molecules.", "Magnetism: antiferromagnetic, with no net moment. Spins are parallel out to 5.17 Å, and opposed in half of the Cu–Cu pairs at 5.32 Å and in all at 5.44 Å. The spins form (1 1 −1) layers 1.8 to 2.8 Å apart, two up and two down. The moments within atomic spheres, whose radii are about 0.4 of each atom's shortest bond and so grow with it, are Cu ±0.49, O3 ±0.05, O4 ±0.09 μB.", "This is the lowest state found from 13 collinear starts. On the structure relaxed from parallel spins, rougher runs with fewer k-points give the states these energies in meV per Cu, by the share of Cu–Cu pairs that are opposed: this order (none at 5.19 Å, half at 5.29 Å and all at 5.42 Å), −12.3; none at 5.19 Å, none at 5.29 Å and all at 5.42 Å, −8.7; all at 5.19 Å, half at 5.29 Å and all at 5.42 Å, −8.1; all at 5.19 Å, all at 5.29 Å and all at 5.42 Å, −7.2; parallel, 0. With each relaxed and with the full k-points, this state lies 16.5 meV per Cu below parallel spins. The list leaves out further states, from −4.4 up. In the list, the state at 0 is a metal.", "This order shifts atoms by up to 0.02 Å, which is averaged out in the structure above.", "Band gap (LDA): 0.34 eV, indirect. The least direct gap is 0.37 eV. That is in the zone of the magnetic cell, which is twice as large as the crystal's primitive cell and folds its bands."]}, "run_times": {"this_calculation": ["LDA single point, 6 runs (20 atoms): from 11 s (72 k-points, light settings) to 31 s (72 k-points, spin-polarised, light settings) on 4 vCPUs (AMD EPYC), summing to 1.8 min.", "LDA single point, 17 runs (spin-polarised): from 7 s (20 atoms, 100 k-points, light settings) to 1.9 min (40 atoms, 240 k-points) on 16 vCPUs, summing to 8.3 min.", "LDA relaxation, 5 runs (spin-polarised): from 9 s (20 atoms, 64 k-points, 6 steps) to 99 s (20 atoms, 160 k-points, 10 steps) on 16 vCPUs (AMD EPYC), summing to 3.5 min.", "LDA single point with band energies, 3 runs (40 atoms, 240 k-points, spin-polarised): from 1.8 min (bands at 75 k-points) to 4.5 min (bands at 171 k-points) on 16 vCPUs, summing to 10 min.", "Together these used 6.0 vCPU-hours."]}}